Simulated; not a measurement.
{"formula": "SrBi2InO6", "space_group": "R3", "property": "relaxed structure and formation energy", "method": {"name": "r²SCAN", "program": "dft", "known_error": "On oxides and halides in our tests, it missed measured formation enthalpies by 0.07 eV per atom and volumes by 1% on average. Its competing phases and elements may have used any of our builds. Put on one zero, their energies agreed within 0.13 meV per atom in nine of ten, but about one magnetic run in fifty ended in another state."}, "notes": ["A learned potential took the relaxation's first steps, and DFT finished it. No distortion of lower symmetry was looked for, except any that an order of spins or orbitals brings, so the crystal may be unstable against one.", "The values with spin–orbit coupling rest on a further run, with no atom moved and the spins started along c. All the others leave it out. In our tests on four compounds of Pb, formation energies lay 0.12 eV per atom below measured enthalpies on average without the coupling, and 0.03 below with it.", "The hull is built from a list of measured and predicted phases of these elements, in the same method. Most of those were relaxed by a learned potential and then loosely by DFT, which in a few left the potential's cell as it was.", "Without spin–orbit coupling, which lowers free atoms of Tl, Pb, Bi and Po, the cohesive energy is too high.", "The states at the Fermi level are averaged over about 0.1 eV.", "A label such as Bi1 counts that element's sites, in the structure's order.", "Our list of phases has no other structure of this formula, so none was compared.", "Without a U, r²SCAN can turn an insulating oxide or halide with moments into a metal.", "r²SCAN can give a metal moments that are too large, or that the real one lacks, and can choose the wrong order."], "caution": "Some of these results are doubtful; see the notes after them.", "structure": {"cell": {"a": 5.886, "c": 15.509}, "sites": [["Sr", "3a", 0, 0, 0], ["Bi", "3a", 0, 0, 0.2192], ["Bi", "3a", 0, 0, 0.7275], ["In", "3a", 0, 0, 0.5161], ["O", "9b", 0.0238, 0.3128, 0.1243], ["O", "9b", 0.0791, 0.7069, 0.2838]], "relaxed_in": "r²SCAN", "before_relaxation": {"source": "a calculated one from the Alexandria database", "space_group": "R3", "cell": {"a": 5.932, "c": 15.826}, "sites": [["Sr", "3a", 0, 0, 0], ["Bi", "3a", 0, 0, 0.2175], ["Bi", "3a", 0, 0, 0.7251], ["In", "3a", 0, 0, 0.516], ["O", "9b", 0.0146, 0.3145, 0.1236], ["O", "9b", 0.0762, 0.7061, 0.2826]]}}, "values": {"formation_energy_eV_per_atom": -1.684, "energy_above_hull_meV_per_atom": 106, "cohesive_energy_eV_per_atom": 4.26, "band_gap_eV": 0.0, "states_at_fermi_level_per_eV_per_atom": 0.15, "unenhanced_sommerfeld_coefficient_mJ_per_K2_per_mol_of_atoms": 0.35, "density_g_per_cm3": 7.67, "volume_Å3_per_atom": 15.51, "magnetic_order": "ferromagnetic", "kind_of_order_is_decided_in_this_method": false, "net_moment_μB_per_formula_unit": 0.87, "formation_energy_with_spin_orbit_eV_per_atom": -1.588, "band_gap_with_spin_orbit_eV": 0.0, "states_at_fermi_level_with_spin_orbit_per_eV_per_atom": 0.16, "dimensions_of_bonding": 3, "is_polar": true, "nearest_neighbours_Å": {"In–O": 2.17, "Bi–O": 2.24, "Sr–O": 2.45}, "neighbours": {"Sr": "6 O (3 at 2.45 and 3 at 2.62 Å) [SrO₆ octahedron, angles 72 to 111°]", "Bi1": "6 O (3 at 2.24 and 3 at 2.31 Å) [BiO₆ octahedron, angles 78 to 101°]", "Bi2": "6 O (3 at 2.36 and 3 at 2.38 Å) [BiO₆ octahedron, angles 73 to 104°]", "In": "6 O (3 at 2.17 and 3 at 2.26 Å) [InO₆ octahedron, angles 77 to 104°]", "O1": "1 In at 2.17 Å, 2 Bi at 2.31 and 2.38 Å and 1 Sr at 2.62 Å", "O2": "2 Bi at 2.24 and 2.36 Å, 1 In at 2.26 Å and 1 Sr at 2.45 Å"}, "shortest_distances_of_other_pairs_Å": {"Bi–In": 3.28, "Sr–Bi": 3.4}, "lowest_mixture_of_other_formulas": [{"formula": "Sr2BiInO6", "space_group": "P2_1/c", "share_of_atoms": 0.5, "formation_energy_eV_per_atom": -2.155, "structure_is_from": "Alexandria"}, {"formula": "Bi2O3", "space_group": "P2_1/c", "share_of_atoms": 0.375, "formation_energy_eV_per_atom": -1.284, "structure_is_from": "the Materials Project"}, {"formula": "In2O3", "space_group": "Ia-3", "share_of_atoms": 0.125, "formation_energy_eV_per_atom": -1.851, "structure_is_from": "the Materials Project"}], "energy_above_that_mixture_meV_per_atom": 106}, "notes_on_the_results": {"notes": ["Through its 6 O, Sr shares a face with 1 Bi, edges with 3 Bi, and corners with 3 Bi and 6 In. Through its 6 O, Bi1 shares a face with 1 Sr, edges with 3 In, and corners with 3 Sr and 6 Bi (Bi–O–Bi 127 to 142°). Through its 6 O, Bi2 shares a face with 1 In, edges with 3 Sr, and corners with 6 Bi (Bi–O–Bi 127 to 142°) and 3 In. Through its 6 O, In shares a face with 1 Bi, edges with 3 Bi, and corners with 6 Sr and 3 Bi.", "The formation energy is relative to fcc Sr (ferromagnetic in r²SCAN, unlike the real metal; the moments lower that metal by about 8 meV per Sr atom), rhombohedral Bi, tetragonal In and O₂ molecules.", "The magnetic order is undecided, since no order with opposed spins was tried.", "It has no gap, as the valence and conduction bands overlap, by at least 0.46 eV.", "With spin–orbit coupling it has no gap, as the valence and conduction bands, of both spins together, overlap by at least 0.49 eV. Without it there is none, as they overlap by at least 0.46 eV. The two overlaps come from different k-points, so a change in them needn't all be the coupling's.", "By the formula's charges, its Bi has a partly filled s shell, so in the real crystal those ions may split into two valences, and have no moments. In our tests the lowest forms of BaBiO₃, SrBiO₃ and BiO₂ had two Bi sites and no moments."]}, "run_times": {"relaxation_and_ground_state": ["The learned potential PET-MAD, first guess at the structure, which DFT may not use (10 atoms): 14 s on 4 vCPUs (AMD EPYC).", "r²SCAN single point, 4 runs (10 atoms): from 8 s (5×5×5 k-mesh, light settings) to 12 s (5×5×5 k-mesh, spin-polarised, light settings) on 4 vCPUs (AMD EPYC), summing to 40 s.", "r²SCAN single point, 2 runs (10 atoms, 9×9×9 k-mesh): 11 s and 20 s (spin-polarised) on 16 vCPUs (AMD EPYC).", "r²SCAN relaxation, 2 runs (10 atoms, 320 k-points): 15 s (7 steps) and 24 s (spin-polarised, 8 steps) on 16 vCPUs (AMD EPYC).", "r²SCAN single point with band energies, 5 runs (10 atoms, 9×9×9 k-mesh, spin-polarised): from 18 s (bands at 30 k-points) to 51 s (bands at 845 k-points) on 16 vCPUs (AMD EPYC), summing to 2.4 min.", "r²SCAN single point with density of states (10 atoms, 5×5×5 k-mesh, 10×10×10 k-mesh for the density of states, spin-polarised): 17 s on 16 vCPUs (AMD EPYC).", "r²SCAN+SOC single point with density of states (10 atoms, 5×5×5 k-mesh, 10×10×10 k-mesh for the density of states): 68 s on 16 vCPUs (AMD EPYC).", "r²SCAN+SOC single point with band energies (10 atoms, 5×5×5 k-mesh, bands at 17 k-points): 17 s on 16 vCPUs (AMD EPYC).", "Together these used 88 vCPU-minutes."]}}